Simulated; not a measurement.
{"formula": "Nb4AlB", "space_group": "P4/mcc", "property": "relaxed structure and formation energy", "method": {"name": "r²SCAN", "program": "dft", "known_error": "On alloys and other crystals with few anions or none in our tests, it missed measured formation enthalpies by 0.05 eV per atom and volumes by 1.5% on average. Its competing phases and elements may have used any of our builds. Put on one zero, their energies agreed within 0.13 meV per atom in nine of ten, but about one magnetic run in fifty ended in another state."}, "notes": ["A learned potential took the relaxation's first steps, and DFT finished it. No distortion of lower symmetry was looked for, except any that an order of spins or orbitals brings, so the crystal may be unstable against one.", "The hull is built from a list of measured and predicted phases of these elements, in the same method. Most of those were relaxed by a learned potential and then loosely by DFT, which in a few left the potential's cell as it was.", "In our tests the cohesive energies of 22 transition metals missed by 0.4 eV per atom on average, and a compound carries its elements' errors in proportion.", "The states at the Fermi level are averaged over about 0.1 eV.", "The formation energy is relative to bcc Nb, fcc Al and α-rhombohedral B.", "Our list of phases has no other structure of this formula, so none was compared."], "structure": {"cell": {"a": 6.06, "c": 5.081}, "sites": [["Nb", "8m", 0.1843, 0.3642, 0], ["Al", "2a", 0, 0, 0.25], ["B", "2c", 0.5, 0.5, 0.25]], "relaxed_in": "r²SCAN", "before_relaxation": {"source": "a calculated one from the Alexandria database", "space_group": "P4/mcc", "cell": {"a": 6.087, "c": 5.105}, "sites": [["Nb", "8m", 0.1847, 0.3637, 0], ["Al", "2a", 0, 0, 0.25], ["B", "2c", 0.5, 0.5, 0.25]]}}, "values": {"formation_energy_eV_per_atom": -0.414, "energy_above_hull_meV_per_atom": 57, "cohesive_energy_eV_per_atom": 6.33, "band_gap_eV": 0.0, "states_at_fermi_level_per_eV_per_atom": 0.55, "unenhanced_sommerfeld_coefficient_mJ_per_K2_per_mol_of_atoms": 1.29, "density_g_per_cm3": 7.29, "volume_Å3_per_atom": 15.55, "magnetic_order": "none", "dimensions_of_bonding": 3, "is_polar": false, "nearest_neighbours_Å": {"Nb–B": 2.44, "Al–Al": 2.54}, "neighbours": {"Nb": "2 B at 2.44 Å (63° apart), 11 Nb at 2.77 to 3.50 Å and 2 Al at 2.78 Å", "Al": "2 Al at 2.54 Å and 8 Nb at 2.78 Å", "B": "8 Nb at 2.44 Å [BNb₈ square antiprism]"}, "lowest_mixture_of_other_formulas": [{"formula": "Nb2Al", "space_group": "P4_2/mnm", "share_of_atoms": 0.5, "formation_energy_eV_per_atom": -0.349, "structure_is_from": "the Materials Project"}, {"formula": "Nb3B2", "space_group": "P4/mbm", "share_of_atoms": 0.417, "formation_energy_eV_per_atom": -0.713, "structure_is_from": "the Materials Project"}, {"formula": "Nb", "share_of_atoms": 0.083}], "energy_above_that_mixture_meV_per_atom": 57}, "notes_on_the_results": {"notes": ["No lower state came from starting with parallel spins."]}, "run_times": {"relaxation_and_ground_state": ["The learned potential PET-MAD, first guess at the structure, which DFT may not use (12 atoms): 13 s on 4 vCPUs (AMD EPYC).", "r²SCAN single point, 5 runs (12 atoms): from 8 s (48 k-points, spin-polarised) to 20 s (448 k-points) on 4 vCPUs (AMD EPYC), summing to 75 s.", "r²SCAN relaxation (12 atoms, 180 k-points, 5 steps): 9 s on 16 vCPUs (AMD EPYC).", "r²SCAN single point with band energies (12 atoms, 250 k-points, bands at 138 k-points): 8 s on 16 vCPUs (AMD EPYC).", "Together these used 10 vCPU-minutes."]}}